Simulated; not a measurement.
{"formula": "C5H7N3O4", "space_group": "P-1", "property": "relaxed structure and formation energy", "method": {"name": "r²SCAN+rVV10", "program": "dft", "known_error": "On molecular and organic crystals with hydrogen in our tests, none with a Hubbard U, it put 14 formation energies 0.1 eV per atom below their measured enthalpies, and made volumes 5% too small, on average. Its competing phases and elements may have used any of our builds. Put on one zero, their energies agreed within 0.13 meV per atom in nine of ten, but about one magnetic run in fifty ended in another state."}, "notes": ["The hull is built from a list of measured and predicted phases of these elements, in the same method. Most of those were relaxed by a learned potential and then loosely by DFT, which in a few left the potential's cell as it was.", "The formation energy leaves out zero-point energy, which matters with so much hydrogen, and in our tests those of compounds rich in N–H bonds lay 0.06 to 0.19 eV per atom below their measured enthalpies.", "The cohesive energy is relative to free atoms, and not to free molecules.", "An organic compound can lie far above the hull and still keep, since its bonds change only over high barriers.", "The groups are judged by their atoms' distances, and leave out bonds to metals.", "A label such as C1 counts that element's sites, in the structure's order.", "The formation energy is relative to graphite, H₂ molecules, O₂ molecules and N₂ molecules.", "Our list of phases has no other structure of this formula, so none was compared.", "In a crystal of molecules, the gap in r²SCAN+rVV10 was typically 35 to 45% narrower than by G₀W₀ in our tests."], "structure": {"cell": {"a": 4.988, "b": 8.504, "c": 8.59, "alpha": 102.87, "beta": 89.7, "gamma": 98.2}, "sites": [["C", "2i", 0.0186, 0.2185, 0.0038], ["C", "2i", 0.1292, 0.6504, 0.9076], ["C", "2i", 0.3028, 0.7809, 0.3821], ["C", "2i", 0.3739, 0.2884, 0.4773], ["C", "2i", 0.4152, 0.8062, 0.535], ["H", "2i", 0.1284, 0.8837, 0.0573], ["H", "2i", 0.1528, 0.1778, 0.0811], ["H", "2i", 0.1397, 0.8312, 0.3381], ["H", "2i", 0.1389, 0.2659, 0.9134], ["H", "2i", 0.1765, 0.5104, 0.7066], ["H", "2i", 0.2393, 0.3034, 0.3854], ["H", "2i", 0.4133, 0.6321, 0.1671], ["O", "2i", 0.0641, 0.5998, 0.7536], ["O", "2i", 0.1322, 0.9758, 0.6628], ["O", "2i", 0.2985, 0.5902, 0.9693], ["O", "2i", 0.465, 0.9268, 0.7989], ["N", "2i", 0.3325, 0.909, 0.6741], ["N", "2i", 0.359, 0.3666, 0.6279], ["N", "2i", 0.4447, 0.6776, 0.2892]], "relaxed_in": "r²SCAN+rVV10", "before_relaxation": {"source": "a measured one from the Crystallography Open Database", "space_group": "P-1", "cell": {"a": 5.117, "b": 8.711, "c": 8.744, "alpha": 103.17, "beta": 90.45, "gamma": 96.12}, "sites": [["C", "2i", 0.0312, 0.2213, 0.0119], ["C", "2i", 0.1237, 0.6508, 0.9093], ["C", "2i", 0.3045, 0.779, 0.3841], ["C", "2i", 0.375, 0.2883, 0.4812], ["C", "2i", 0.4173, 0.8036, 0.5322], ["H", "2i", 0.0865, 0.8646, 0.0545], ["H", "2i", 0.1202, 0.1802, 0.0913], ["H", "2i", 0.1586, 0.8257, 0.3539], ["H", "2i", 0.1625, 0.2636, 0.9468], ["H", "2i", 0.163, 0.534, 0.721], ["H", "2i", 0.2603, 0.2937, 0.397], ["H", "2i", 0.41, 0.642, 0.191], ["O", "2i", 0.0665, 0.601, 0.7557], ["O", "2i", 0.1404, 0.9741, 0.6604], ["O", "2i", 0.2883, 0.5931, 0.9721], ["O", "2i", 0.4698, 0.9252, 0.7926], ["N", "2i", 0.3375, 0.9077, 0.6706], ["N", "2i", 0.3605, 0.367, 0.6281], ["N", "2i", 0.4428, 0.6763, 0.2923]]}}, "values": {"formation_energy_eV_per_atom": -0.325, "energy_above_hull_meV_per_atom": 366, "cohesive_energy_eV_per_atom": 4.57, "band_gap_eV": 3.33, "gap_is_direct": false, "least_direct_gap_eV": 3.36, "density_g_per_cm3": 1.64, "volume_Å3_per_atom": 9.25, "magnetic_order": "none", "covalent_groups_of_non_metals_per_formula_unit": {"C2H4O2": 1, "C3H3N3O2": 1}, "dimensions_of_bonding": 0, "is_polar": false, "nearest_neighbours_Å": {"H–O": 1.02, "H–N": 1.04, "C–H": 1.08, "C–O": 1.23, "O–N": 1.23, "C–N": 1.32, "C–C": 1.39}, "neighbours": {"C1": "3 H at 1.09 Å and 1 C at 1.49 Å", "C2": "2 O at 1.23 and 1.32 Å (121° apart) and 1 C at 1.49 Å", "C3 and C4": "1 H at 1.08 Å, 1 N at 1.32 to 1.33 Å and 1 C at 1.39 to 1.40 Å (N–C–C 105 to 109°)", "C5": "2 C at 1.39 and 1.40 Å and 1 N at 1.41 Å", "H1, H2, H3, H4 and H6": "1 C at 1.08 to 1.09 Å", "H5": "1 O at 1.02 Å, facing 1 N at 1.65 Å (O–H···N 179°)", "H7": "1 N at 1.04 Å, facing 1 O at 1.74 Å (N–H···O 165°)", "O1": "1 H at 1.02 Å and 1 C at 1.32 Å", "O2 and O4": "1 N at 1.23 Å", "O3": "1 C at 1.23 Å", "N1": "2 O at 1.23 Å (124° apart) and 1 C at 1.41 Å", "N2": "1 C at 1.32 Å and 1 N at 1.36 Å (C–N–N 107°)", "N3": "1 H at 1.04 Å, 1 C at 1.33 Å and 1 N at 1.36 Å (C–N–N 112°)"}, "lowest_mixture_of_other_formulas": [{"formula": "NH4HCO3", "space_group": "Pccn", "share_of_atoms": 0.658, "formation_energy_eV_per_atom": -0.965, "structure_is_from": "the Materials Project"}, {"formula": "C", "share_of_atoms": 0.191}, {"formula": "N2", "space_group": "P4_2/mnm", "share_of_atoms": 0.079, "formation_energy_eV_per_atom": -0.047, "structure_is_from": "the Materials Project"}, {"formula": "NH4CH2O2N", "space_group": "Ibam", "share_of_atoms": 0.072, "formation_energy_eV_per_atom": -0.731, "structure_is_from": "the Materials Project"}], "energy_above_that_mixture_meV_per_atom": 366}, "measured": ["Measured at 173 K: a = 5.117 Å, b = 8.711 Å, c = 8.744 Å, α = 103.17°, β = 90.45° and γ = 96.12° (Zeitschrift für Kristallographie - New Crystal Structures, 2019; COD 8105986). The relaxed volume is 6.8% smaller. In the measured cell, the relaxed fractional coordinates put every atom but H within 0.10 Å of its measured place, and every H within 0.33 Å. A measured place of H is often rough, above all where it was found with X-rays, which hardly see H and put it too near the atom that it is bonded to.", "Measured: volume 9.92 Å³/atom (173 K, diffraction)."], "notes_on_the_results": {"notes": ["DFT reaches this structure both by itself and after a learned potential has taken the relaxation's first steps. No distortion of lower symmetry was looked for, except any that an order of spins or orbitals brings, so the crystal may be unstable against one.", "Its volume ends 7% smaller than in the measured structure from which it began. The calculation leaves out thermal and zero-point expansion.", "The strongest bonds, judged by their lengths, form separate C₃H₃O₂N₃ and C₂H₄O₂ groups, and the shortest contact between those is H–N at 1.65 Å. Between atoms other than H it is O–N at 2.67 Å.", "The relaxed crystal is itself among the listed phases, and the Materials Project or the COD lists a sample in its space group.", "No moments survive from a start with parallel spins.", "The band gap is indirect, from the zone-boundary point k = (0.5, 0, −0.5) to the zone-boundary point k = (0.5, −0.5, 0.5). The least direct gap lies at the zone-boundary point k = (0.5, 0, −0.5). Here k is in the reciprocal axes of the conventional cell."]}, "run_times": {"relaxation_and_ground_state": ["The learned potential PET-MAD, first guess at the structure, which DFT may not use (38 atoms): 31 s on 4 vCPUs (AMD EPYC).", "r²SCAN+rVV10 single point, 2 runs (38 atoms, 36 k-points, spin-polarised): 6 to 19 s each on 16 vCPUs.", "r²SCAN+rVV10 relaxation, 5 runs (38 atoms): from 11 s (128 k-points, 2 steps) to 21 s (24 k-points, 8 steps) on 16 vCPUs, summing to 83 s.", "r²SCAN+rVV10 single point with band energies, 3 runs (38 atoms, 36 k-points): from 10 s (bands at 15 k-points) to 27 s (bands at 108 k-points) on 16 vCPUs (Intel Xeon), summing to 57 s.", "Together these used 46 vCPU-minutes."]}}